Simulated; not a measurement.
{"formula": "CrI3", "space_group": "R-3", "property": "effective masses", "method": {"name": "r²SCAN+U+rVV10 without spin–orbit coupling or phonons, as the bare bands' conductivity masses, averaged over each edge's carriers at 300 K", "program": "The DFT code and BoltzTraP2 26.3.1"}, "notes": ["A carrier's mass is the harmonic mean over directions.", "The distance to the next band is the least at one k-point, among the states within 0.1 eV of the edge.", "A density-of-states mass is that of one band with both spins which would hold as many carriers.", "Spin–orbit coupling on its heavy atoms can change the masses markedly.", "Spin–orbit coupling splits a degenerate valence top, and can make the holes' density-of-states mass lighter.", "The moments are held in their order, which a real crystal may have lost at 300 K. Another order, even of nearly the same energy, can halve or double a heavy mass.", "These masses can depend strongly on the U, and with the same U two codes differed by a quarter in one of our tests. Real carriers in such a crystal may hop as small polarons, which are left out.", "Coordinates of k are in the reciprocal axes of the conventional cell.", "The remaining notes are on the crystal's structure and ground state.", "In our tests on five chlorides and bromides, the gap in r²SCAN with a U was up to 1.5 eV too narrow.", "With spin–orbit coupling a gap in r²SCAN+U+rVV10 is usually too narrow, so it needn't be nearer the real one than the gap without.", "r²SCAN+U+rVV10 can choose the wrong magnetic order, or give one to a crystal that really has none."], "caution": "Some of these results are doubtful; see the notes after them.", "structure": {"cell": {"a": 6.914, "c": 19.917}, "sites": [["Cr", "6c", 0, 0, 0.1663], ["I", "18f", 0.0014, 0.3518, 0.4212]], "relaxed_in": "r²SCAN+U+rVV10 (U = 1 eV on Cr)", "starting_structure": "a calculated one from the Open Quantum Materials Database"}, "values": {"electron_mass_mₑ": 3.0, "electron_masses_by_direction_mₑ": {"in the ab plane": 4.0, "along c": 2.0}, "electron_density_of_states_mass_mₑ": 5.8, "effective_density_of_conduction_states_at_300_K_per_cm3": 3.5e+20, "conduction_bottom_at": "zone-boundary point k = (0, 0, 1.5)", "distance_to_the_next_conduction_band_of_its_spin_eV": 0.0, "distance_to_the_conduction_bottom_of_the_other_spin_eV": 1.65, "hole_mass_mₑ": 1.5, "hole_masses_by_direction_mₑ": {"in the ab plane": 1.2, "along c": 3.0}, "hole_density_of_states_mass_mₑ": 2.0, "effective_density_of_valence_states_at_300_K_per_cm3": 7e+19, "valence_top_at": "Γ", "distance_to_the_next_valence_band_of_its_spin_eV": 0.0, "distance_to_the_valence_top_of_the_other_spin_eV": 0.17}, "ground_state": {"method": "r²SCAN+U+rVV10", "program": "dft", "energy_above_hull_meV_per_atom": 0, "magnetic_order": "ferromagnetic"}, "notes_on_the_results": {"notes": ["Two bands of one spin meet at the conduction bottom.", "Two bands of one spin meet at the valence top."], "on_the_method": {"known_error": "We have no test on magnets or on bands as narrow as its electrons', whose masses depend strongly on the functional and the U, and whose real carriers often hop as small polarons."}}, "run_times": {"this_property": ["r²SCAN+U+rVV10 single point with band energies, 7 runs (8 atoms, 196 k-points, spin-polarised): from 10 s (bands at 1 k-point) to 46 s (bands at 320 k-points) on 16 vCPUs (AMD EPYC), summing to 3.6 min.", "BoltzTraP2, band interpolation and Boltzmann transport (8 atoms, 12 bands, 625 irreducible k-points): 29 s on 4 vCPUs (AMD EPYC).", "Together these used 60 vCPU-minutes."]}}